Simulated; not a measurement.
{"formula": "Tl2MnGaSe4", "space_group": "I-4", "property": "refractive index and optical absorption", "method": {"name": "r²SCAN+rVV10 by independent particles, moved to HSE06's gap, without excitons, local fields, phonons or spin–orbit coupling", "program": "dft", "known_error": "We have no test on magnets, and in our tests on 54 other crystals with direct gaps over 1.2 eV, it missed the refractive index measured below the gap by 3% on average."}, "notes": ["In a magnet one shift for all transitions is crude, and those within an ion's own shell, which colour many such crystals, are missing. Its magnetic order, with its orbitals, has less symmetry than the given structure, and so adds to any difference between polarisations. Domains, or warmth, would average that part out. If p, d or f levels of Tl form a band edge, spin–orbit coupling mixes them, which can brighten a weak or forbidden transition, though not one that parity forbids.", "HSE06 can hold up moments and open a false gap in a compound that is really a metal, as many with one d electron or a mixed valence are.", "The onsets share the error of HSE06's gap. In our tests on 44 magnetic insulators of 3d metals, HSE06 missed the measured gap, mostly an edge of absorption, by 0.7 eV on average, and was usually too wide.", "The remaining notes are on the crystal's structure and ground state.", "Without a U, the gap in r²SCAN+rVV10 of a compound with moments on an open d shell can be several times too narrow.", "r²SCAN+rVV10 can choose the wrong magnetic order, or give one to a crystal that really has none."], "caution": "Some of these results are doubtful; see the notes after them.", "values": {"refractive_index_at_long_wavelengths": 3.52, "electronic_permittivity": 12.4, "refractive_index_at_589_nm": 3.0, "refractive_index_at_589_nm_by_polarisation": {"across c": 3.08, "along c": 2.84}, "birefringence_at_long_wavelengths": 0.783, "birefringence_at_589_nm": 0.315, "abbe_number": null, "onset_of_direct_absorption_at_1_per_μm_eV": 0.8, "onset_above_band_gap_eV": 0.15, "onset_of_direct_absorption_at_10_per_μm_eV": 0.87, "direct_absorption_at_589_nm_per_μm": 12, "efficiency_of_an_ideal_solar_cell_0.5_μm_thick_by_direct_absorption_percent": 18.9}, "structure": {"cell": {"a": 7.388, "c": 7.801}, "sites": [["Tl", "2a", 0, 0, 0], ["Tl", "2c", 0, 0.5, 0.25], ["Mn", "2b", 0, 0, 0.5], ["Ga", "2d", 0, 0.5, 0.75], ["Se", "8g", 0.1625, 0.2617, 0.6045]], "relaxed_in": "r²SCAN+rVV10", "starting_structure": "a calculated one from the Alexandria database"}, "ground_state": {"method": "r²SCAN+rVV10", "program": "dft", "energy_above_hull_meV_per_atom": 71, "magnetic_order": "antiferromagnetic", "kind_of_order_is_decided_in_this_method": false}, "notes_on_the_results": {"notes": ["Every transition is moved up by 0.17 eV, which makes the least direct gap 0.77 eV, as in HSE06. The band gap in HSE06 is 0.65 eV, and without phonons nothing is absorbed between the two.", "The transition across r²SCAN+rVV10's least direct gap is weak: its Kane energy 2|p|²/m is 0.05 eV, as a mean over polarisations (0.07 across c and 0.01 along c). The first transition at that point whose mean Kane energy is 1 eV or more lies 2.19 eV higher.", "The polarisations' onsets lie close together: their spread, from where one reaches 1 per μm to where all do, is 0.05 eV.", "Up to 8 eV, the mean ε₂, smoothed by 0.1 eV, has peaks of 10 at 1.0 eV, 6.4 at 1.6 eV and 11 at 4.1 eV.", "Light of 589 nm lies above the direct gap, so the index there is the real part of a complex one, which we haven't tested and which can change fast with the wavelength. The mean index rises by 0.4283 from 656 to 486 nm, for an Abbe number of 4.7, which doesn't count, since the crystal absorbs at or near those wavelengths.", "Sunlight (AM1.5G) offers 61.1 mA/cm² above the band gap of 0.65 eV, of which a film 500 nm thick on a mirror, with no reflection at its front, absorbs 55.1 by direct transitions. With only the radiative loss of a perfect absorber with that gap, a film's efficiency would be 18.9%.", "The order of its spins splits polarisations that the given structure makes alike, so the spread of the onsets is unsure, and the birefringence may owe something to that order.", "The remaining notes are on the crystal's structure and ground state.", "The magnetic order is undecided, since the lowest states are too close to rank with confidence.", "The gap depends on the order: in r²SCAN+rVV10 and on the same k-points, another state, with a net moment of 4.0 μB per formula unit, has a gap that is 0.15 eV narrower.", "In its magnetic order, a distortion strains the crystal by up to 0.2% and shifts atoms by up to 0.05 Å, which is averaged out in the structure that is given.", "The ground state's band edges weren't searched for again with spin–orbit coupling, so its gap with that may be too wide."]}, "run_times": {"this_property": ["HSE06 single point with band energies, 2 runs (32 atoms, 8 k-points, bands at 12 k-points, spin-polarised): 2.8 to 4.9 min each on 32 vCPUs.", "PBEsol+U single point, 2 runs (32 atoms, 4 k-points, spin-polarised): 11 to 14 s each on 4 vCPUs (AMD EPYC).", "PBEsol+U search for the lowest filling of the orbitals (32 atoms, 4 k-points, spin-polarised, light settings): 81 s on 4 vCPUs (AMD EPYC).", "r²SCAN+rVV10 single point with independent-particle optics (32 atoms, 64 k-points, 32-point k-mesh for the optics, 408 bands, k·p interpolation between the k-points, spin-polarised): 7.0 min on 16 vCPUs (Intel Xeon).", "r²SCAN+rVV10 single point with independent-particle optics (32 atoms, 64 k-points, 1 k-point for the optics, 68 empty bands, spin-polarised): 7.3 min on 16 vCPUs (AMD EPYC).", "Together these used 8.0 vCPU-hours."]}}